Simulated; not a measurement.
{"formula": "YVO3", "space_group": "C2/c", "property": "altermagnetism and spin splitting", "method": {"name": "r²SCAN+U (U = 1 eV on V)", "program": "dft", "known_error": "Its classing of a given order agreed with a second analysis for all 137 antiferromagnets in our tests, so it is as sure as the calculated order and structure."}, "notes": ["These values belong to the calculated collinear order, which may well not be the real one, and another order would have others.", "The remaining notes are on the crystal's structure and ground state.", "In our tests on oxides, the gap in r²SCAN with a U missed measured ones by 0.5 eV on average, and was about as often too wide as too narrow.", "r²SCAN+U can choose the wrong magnetic order, or give one to a crystal that really has none."], "caution": "The crystal's structure or ground state is in some doubt; see the notes after the results.", "values": {"is_altermagnet": false, "largest_spin_moment_within_a_sphere_μB": 1.48, "best_other_order_less_best_altermagnet_meV_per_magnetic_atom": -6.1}, "measured": ["Measured on YVO3 (phase not stated): ordered moment 1 μB (for V, C-type phase between 77 and 116 K, noncollinear, neutron scattering).", "Measured on YVO3 (low-temperature perovskite phase (below 75 K), Pnma): ordered moment 1.72 μB (single crystal, for V, neutron diffraction magnetic refinement)."], "structure": {"cell": {"a": 9.627, "b": 5.501, "c": 9.219, "beta": 110.49}, "sites": [["Y", "8f", 0.1418, 0.1905, 0.6338], ["V", "4c", 0.25, 0.25, 0], ["V", "4e", 0, 0.2814, 0.25], ["O", "8f", 0.0667, 0.2266, 0.0702], ["O", "8f", 0.1484, 0.4596, 0.8252], ["O", "8f", 0.1706, 0.0411, 0.3653]], "relaxed_in": "r²SCAN+U (U = 1 eV on V)", "starting_structure": "a calculated one from the Alexandria database"}, "ground_state": {"method": "r²SCAN+U", "program": "dft", "energy_above_hull_meV_per_atom": 50, "magnetic_order": "antiferromagnetic"}, "notes_on_the_results": {"notes": ["In the calculated order, spins are parallel out to 3.72 Å, and opposed in half of the V1–V2 pairs at 3.88 Å and in all at 3.97 Å. An element's sites are numbered as they come in the structure. The real crystal's pattern can be another.", "It isn't an altermagnet, since a translation takes one spin's atoms to the other's, which makes the two spins' bands the same at every k-point. Of the orders that were searched, the best altermagnet lies 6.1 meV per V higher. That compares the best order of each sort on the structure and k-points of the search's rougher runs, and so leaves out what each gains by relaxing.", "The remaining notes are on the crystal's structure and ground state.", "The crystal lies 50 meV per atom above another structure of this formula, a measured one (COD 1531189) in space group Pnma.", "In its magnetic order, a distortion strains the crystal by up to 0.2%, which is averaged out in the structure that is given."]}}